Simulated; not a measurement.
{"formula": "Ac2H4Se", "space_group": "R-3m", "property": "band gap", "method": {"name": "HSE06, without phonons or spin–orbit coupling, but for the values that name the coupling", "program": "dft", "known_error": "In our tests on 150 semiconductors to which it gave 1 to 4 eV, HSE06 missed the measured gap by 0.3 eV on average, and was up to about 1 eV too narrow in ionic ones."}, "notes": ["The change that spin–orbit coupling makes to the gap is from HSE06 made self-consistent with it."], "structure": {"cell": {"a": 4.235, "c": 23.565}, "sites": [["Ac", "6c", 0, 0, 0.2435], ["H", "6c", 0, 0, 0.1362], ["H", "6c", 0, 0, 0.4326], ["Se", "3a", 0, 0, 0]], "relaxed_in": "r²SCAN", "starting_structure": "a calculated one from the Alexandria database"}, "values": {"band_gap_eV": 3.55, "gap_type": "direct", "valence_top_at": "Γ", "conduction_bottom_at": "Γ", "least_direct_gap_eV": 3.55, "band_gap_with_spin_orbit_eV": 3.55, "least_direct_gap_with_spin_orbit_eV": 3.55}, "ground_state": {"method": "r²SCAN", "program": "dft", "energy_above_hull_meV_per_atom": 0, "band_gap_eV": 3.18, "band_gap_with_spin_orbit_eV": 3.19, "magnetic_order": "none"}, "run_times": {"this_property": ["HSE06 single point with band energies, 2 runs (7 atoms): 8 s (32 k-points, bands at 1 k-point) and 12 s (49 k-points, bands at 4 k-points) on 16 vCPUs (Intel Xeon).", "HSE06+SOC single point with band energies (7 atoms, 32 k-points, bands at 1 k-point): 2.4 min on 16 vCPUs (AMD EPYC).", "Together these used 44 vCPU-minutes."]}}